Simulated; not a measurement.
{"fragment": "SiH2I2", "formula": "SiH2I2", "covered_by": "F*, 24 in the cell, or 15.7 a nm²", "face": "TaSi₂(10-12)", "about": "Part of a network of reactions for the thermal atomic layer deposition of TaSi2 on itself. The slab was cut from the crystal at rev-vdW-DF2's lattice (a = 4.800, c = 6.586 Å), and is 7.6 Å thick, with its lowest 52% of atoms held and Si outermost. In rev-vdW-DF2 it had the lowest surface energy of 24 endings of 6 low-index faces that aren't polar, each in its smallest cell, at chemical potentials midway between those of the film's equilibria with its two neighbouring solids. In rev-vdW-DF2's tests of this slab with Cl, CO and an adatom, a finer k-mesh than the energies' moved an energy of adsorption by up to 0.009 eV (0.6%), a wider cell (where the site was the same) by 0.01 eV (0.7%), and more held layers by 0.06 eV (3.8%), where the percentages are of those energies' mean size.", "method": "Plane-wave PAW DFT in our DFT code. rev-vdW-DF2 made the structures and vibrations, from starts that learned potentials proposed, and r²SCAN+rVV10, optB88-vdW and RPBE are single points on those structures. optB88-vdW is close kin to rev-vdW-DF2, so their agreement shows little. RPBE has no dispersion, so it binds large fragments too weakly, to the slab and to each other. A star marks what is adsorbed. Energies are electronic, with no zero-point energy unless they say so. PET-MAD ran with D3 dispersion. The slab is Ta27Si60, with its lowest 45 atoms held, in a cell of 1.53 nm² by 27.5 Å, with a dipole correction. Its k-mesh is 2×2 shifted for structures and 3×3 shifted for energies, which are extrapolated from a Gaussian smearing of 0.2 eV. Each energy had a search for lower electronic states. rev-vdW-DF2's also tested for a magnet, and the other methods have spin only where it found one. In a bond or a structure the slab's atoms are marked (s) and the layer's (l), and z is from the slab's highest atom under the layer alone. Atoms count as bonded within 1.22 times the sum of their covalent radii plus 0.1 Å, and hollows of different stacking aren't told apart. Wavenumbers are with the slab held still, so by the reduced mass the stretch of a bond to one of its atoms is too low, by up to about half where that atom is much the lighter. The layer is held still too, so the stretch of a heavy atom's bond to one of its light atoms can be several times too low. The layer's copies are spectators, and whatever the equation names is added to them. Every structure has that same count, which stay whole on the slab but are arranged anew, and its energy is taken against the layer alone, as its own search arranged it, which needn't be the lowest way. What is added can squeeze the spectators into the rest of a small cell, which can cost more than on a wide face at this coverage. Only a metal atom that is added, bare or in a complex, may bond to spectators, and not if one of its ligands is their like. Any other bond to one counts as another species, and so as another step. Whether such a layer would form, or last at a process's temperature, isn't tested here.", "the_layer_alone_in_rev-vdW-DF2": {"copies_by_their_bonds": {"F to 1 Si": 12, "F to 1 Si and 1 Ta": 11, "F to 2 Si": 1}, "it_rebuilds_the_face": "It moves atoms of the slab by up to about 1.8 Å."}, "known_errors": ["Against 9 binding energies of H, O and small molecules on Ru, Rh and Ir, derived from measurements, the mean absolute error was 0.33 eV (29% of the mean size) in rev-vdW-DF2, 0.49 (43%) in r²SCAN+rVV10, 0.33 (29%) in optB88-vdW and 0.29 (25%) in RPBE. In rev-vdW-DF2, all of them were too strong. RPBE's error is mostly that of NH₃ and two alkanes, which it binds too weakly or not at all. In rev-vdW-DF2, 7 differences between them of over 0.2 eV (0.61 on average) were 25% off, and 100% had the right sign. So rev-vdW-DF2 missed our pass mark (0.2 eV and 25%, with differences under 50% off and 85% right in sign). Trends between faces are barely tested. No measured case had a halogen, a precursor or a large ligand, or was on Mo or a compound.", "That check is of clean faces. Among spectators only two values were checked, water's binding among O on Ru and CO's barrier to burning among O on Rh (with 0.44 of a layer, against the measured 0.5), and the mean absolute error was 0.18 eV (20% of the mean size) in rev-vdW-DF2, 0.33 (37%) in r²SCAN+rVV10, 0.18 (21%) in optB88-vdW and 0.27 (30%) in RPBE. These are too few for a pass.", "A lower arrangement may exist. A fragment that is no step's reactant has seldom had such a start.", "Of 161 random states and tops on covered faces, a search twice as long from another seed found one lower by over 0.1 eV for 29 (18%), by 1.12 eV at most, and only a higher one for 25. It found one for 1 of the 2 that had none.", "In 14 random cases with no spin in the narrower cells, VASP's r²SCAN+rVV10 gave the saddles' heights over their two ends within 0.008 eV of this program's on average (1.0% of their mean size), and 0.04 eV at worst."], "search": "The learned potential PET-MAD relaxed 112 starts, and then 96 changes to the lowest. The starts brought the free molecule down onto the layer or into a hole in it, or took its poses from the clean face, so a lower form may lie behind a barrier. Some were set aside, as it broke up (34 starts); one of the slab's atoms left its site (12 starts); a spectator rose out of contact with the slab (3 starts). Another learned potential relaxed the lowest again. DFT relaxed 5 of the proposed structures.", "reaction": "SiH2I2(g) → SiH2I2*", "its_energy_eV": {"covered": {"rev-vdW-DF2": -0.52, "r²SCAN+rVV10": -0.56, "optB88-vdW": -0.71, "RPBE": 0.24, "range": "0.95 eV, 187% of their mean size (0.19 eV without RPBE)", "signs": "differ, but only by RPBE's"}, "clean": {"rev-vdW-DF2": -1.16, "r²SCAN+rVV10": -1.15, "optB88-vdW": -1.14, "RPBE": 0.06}}, "rise_from_the_clean_face_eV": {"rev-vdW-DF2": 0.65, "r²SCAN+rVV10": 0.6, "optB88-vdW": 0.44, "RPBE": 0.18, "range": "0.47 eV, 101% of their mean size (0.21 eV without RPBE)", "signs": "agree"}, "in_rev-vdW-DF2": {"bonded": "I to 1 Si", "bonded_on_the_clean_face": "I to 1 Si and 1 Ta; Si to 1 Si; I to 1 Ta", "bonds_to_the_slab_Å": {"I5–Si(s)": [3.04]}, "own_bonds_Å": {"I1–Si2": 2.43, "Si2–H3": 1.48, "Si2–H4": 1.48, "Si2–I5": 2.51}, "bader_charge_e": 0.22, "bader_charges_e": {"I1": -0.45, "Si2": 2.27, "H3": -0.6, "H4": -0.61, "I5": -0.39}, "work_function_eV": {"the_layer_alone": 6.37, "with_it": 5.69}, "wavenumbers_cm-1": "10 25 28 36 54 79 109 291 375 485 632 747 895 2189 2227", "to_the_nearest_spectators_Å": ["H3–F(l) 2.76", "H3–F(l) 2.86", "Si2–F(l) 3.10"], "structure_Å": "I1 0.00 0.00 3.18; Si2 -2.06 -1.22 2.78; H3 -2.78 -0.72 1.59; H4 -2.89 -1.21 4.01; I5 -1.70 -3.69 2.47; Si(s) -0.60 -5.12 0.02; F(l) -2.99 0.38 -0.93; F(l) -4.01 -1.96 -0.68; F(l) -0.70 -1.10 0.00"}, "notes": ["SiH2I2* is bound differently on the clean face (I to 1 Si and 1 Ta; Si to 1 Si; I to 1 Ta), so the two faces' values are of unlike states."], "doubts": ["Some of these results are doubtful; see the notes after them."], "notes_on_the_results": {"doubts": ["SiH2I2*, with the layer, moves an atom of the slab by about 1.84 Å, so it doesn't simply lie on the face as that was cut.", "On PET-MAD 45 of 112 starts of SiH2I2* broke up, so it may split where it reaches the slab, as most of those starts put it in a ready hole in the layer. Its state is only the lowest that stayed whole.", "In rev-vdW-DF2 3 of 5 starts of SiH2I2* on the clean face didn't stay as they were. The lowest of those became SiHI* + H* + I*, 0.74 eV below the given state, which may be short-lived.", "On PET-MAD 26 of 112 starts of SiH2I2* on the clean face broke up, so it may split as it lands. Its state is only the lowest that stayed whole."]}, "run_times": ["a search for a fragment's layers with the learned potential PET-MAD (123 atoms): 4,101 s on 16 vCPUs (AMD EPYC).", "anneals by molecular dynamics, and relaxations with a learned potential, and not DFT (111 atoms): 147 s on one shared H100.", "relaxations with a learned potential, and not DFT, 2 runs (111 to 116 atoms): 2 s each on one shared H100.", "rev-vdW-DF2 relaxation of a slab in our DFT code, 10 runs (111 to 116 atoms): 88 to 1,183 s each on 16 vCPUs (AMD EPYC, Intel Xeon).", "rev-vdW-DF2 single point on a slab in our DFT code, with a search for lower electronic states, 4 runs (111 to 116 atoms): 43 to 931 s each on 16 vCPUs (AMD EPYC, Intel Xeon).", "a search for a fragment's poses with the learned potential PET-MAD (92 atoms): 1,098 s on 16 vCPUs (AMD EPYC).", "a search for a fragment's poses among spectators with the learned potential PET-MAD (116 atoms): 1,215 s on 16 vCPUs (AMD EPYC).", "r²SCAN+rVV10 single point on a slab in our DFT code, with a search for lower electronic states, 2 runs (111 to 116 atoms): 582 to 655 s each on 16 vCPUs (Intel Xeon).", "optB88-vdW single point on a slab in our DFT code, with a search for lower electronic states, 2 runs (111 to 116 atoms): 72 to 219 s each on 16 vCPUs (AMD EPYC, Intel Xeon).", "RPBE single point on a slab in our DFT code, with a search for lower electronic states, 2 runs (111 to 116 atoms): 60 to 66 s each on 16 vCPUs (AMD EPYC).", "rev-vdW-DF2 force constants of an adsorbate by finite differences in our DFT code (116 atoms): 2,183 s on 16 vCPUs (Intel Xeon)."]}